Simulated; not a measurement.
{"formula": "Sr6Au2NS", "space_group": "P2_1/c", "property": "Bader charges", "method": {"name": "r²SCAN+rVV10, with Bader's analysis of the density", "program": "our DFT code", "known_error": "In our tests on over 100 crystals, our DFT code's and VASP's mean charges of an element differed by 0.01 e in the median, and by about 0.3 e at most, in perchlorates, where our DFT code's match a calculation with all the electrons."}, "notes": ["A Bader charge is not an oxidation state: in a salt it's usually smaller, and in an alloy it also counts how the atoms share the space.", "Our own script averages the atoms' charges, and gives any maximum of the density on a bond between two like atoms of a non-metal or metalloid to those atoms.", "Electrons between the atoms, as in an electride, count as an atom's unless the density has a maximum there.", "The values leave out spin–orbit coupling."], "values": {"mean_charges_e": {"Sr": 1.29, "Au": -2.06, "N": -2.05, "S": -1.6}, "mean_basin_volumes_Å3": {"Sr": 22.6, "Au": 53.7, "N": 22.4, "S": 34.3}}, "structure": {"cell": {"a": 7.248, "b": 7.848, "c": 12.705, "beta": 123.99}, "sites": [["Sr", "4e", 0.1288, 0.0283, 0.2343], ["Sr", "4e", 0.2258, 0.7109, 0.0545], ["Sr", "4e", 0.3467, 0.1783, 0.0514], ["Au", "4e", 0.2871, 0.0854, 0.7505], ["N", "2a", 0, 0, 0], ["S", "2d", 0.5, 0, 0.5]], "relaxed_in": "r²SCAN+rVV10", "starting_structure": "a calculated one from the Alexandria database"}, "ground_state": {"method": "r²SCAN+rVV10", "program": "our DFT code", "energy_above_hull_meV_per_atom": 95, "magnetic_order": "none"}, "run_times": {"this_property": ["Our DFT code, r²SCAN+rVV10 single point with Bader charges (20 atoms, 160 k-points): 41 s on 16 vCPUs (Intel Xeon)."]}}